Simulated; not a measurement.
{"formula": "MnPt3", "space_group": "I4/mmm", "property": "magnetic ground state among collinear orders", "method": {"name": "r²SCAN", "program": "dft", "known_error": "On metals of V to Ni other than oxides and halides in our tests, it told rightly whether a magnet has a net moment or is an antiferromagnet in 82 of 96, made strong magnets' net moments 14% too large on average, and gave moments to 13 of 22 that have no magnetic order. Its competing phases and elements may have used any of our builds. Put on one zero, their energies agreed within 0.13 meV per atom in nine of ten, but about one magnetic run in fifty ended in another state."}, "notes": ["The moments are spins alone, and a site's is that within a sphere whose radius is about 0.4 of its atom's shortest bond.", "A label such as Pt1 counts that element's sites, in the structure's order.", "The values with spin–orbit coupling rest on a further run, with no atom moved and the spins started along c. All the others leave it out.", "Plain r²SCAN's moments in the antiferromagnetic metals that we tested were about right where the measured ones are large, but 1 to 2 μB too high where those are about 2 μB or less. Plain r²SCAN also gives moments, small or large, to many metals that have no magnetic order."], "caution": "Some of these results are doubtful; see the notes after them.", "structure": {"cell": {"a": 3.908, "c": 7.868}, "sites": [["Mn", "2a", 0, 0, 0], ["Pt", "2b", 0, 0, 0.5], ["Pt", "4d", 0, 0.5, 0.25]], "relaxed_in": "r²SCAN", "starting_structure": "a calculated one from the Alexandria database"}, "values": {"magnetic_order": "antiferromagnetic", "kind_of_order_is_decided_in_this_method": true, "net_moment_μB_per_formula_unit": 0.0, "site_moments_μB": {"Mn": [4.02, -4.02], "Pt1": [0.28, -0.28]}, "with_spin_orbit": {"sizes_of_spin_moments_μB": {"Mn": 4.02, "Pt": {"from": 0.0, "to": 0.26}}}, "without_it_on_the_same_k_points": {"sizes_of_spin_moments_μB": {"Mn": 4.02, "Pt": {"from": 0.0, "to": 0.33}}}, "list_of_orders": [{"order": "the ground state's order (spins opposed in none of the Mn–Mn pairs at 3.91 Å and all at 4.80 Å)", "energy_meV_per_magnetic_atom": -97}, {"order": "spins opposed in half of the Mn–Mn pairs at 3.91 Å and half at 4.80 Å", "energy_meV_per_magnetic_atom": -58}, {"order": "spins opposed in all of the Mn–Mn pairs at 3.91 Å and half at 4.80 Å", "energy_meV_per_magnetic_atom": -57}, {"order": "parallel spins", "energy_meV_per_magnetic_atom": 0}]}, "measured": ["Measured on MnPt3 (Pm-3m): net moment 1.01 μB/atom (give or take 0.08, on a bulk sample).", "Measured on MnPt3 (Cu3Au type, Pm-3m): saturation moment per atom 1.03 μB (77 K)."], "ground_state": {"method": "r²SCAN", "program": "dft", "energy_above_hull_meV_per_atom": 78}, "notes_on_the_results": {"notes": ["By their coarse meshes of k-points, the list's energies can be several meV off.", "The crystal lies 78 meV per atom above another structure of this formula, a measured one (COD 1523341) in space group Pm-3m.", "Spins are parallel out to 3.91 Å, and opposed in all of the Mn–Mn pairs at 4.81 Å and in none at 5.53 Å. The spins form alternating (001) layers, 3.9 Å apart.", "This is the lowest state found from four collinear starts. The list's distances and energies, per Mn, are from rougher runs with fewer k-points, on the structure relaxed from parallel spins. With the two compared states relaxed and with the full k-points, this state lies 90 meV per Mn below parallel spins."]}}